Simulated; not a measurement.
{"material": "amorphous SiO₂/largely crystalline HfO₂ with an oxide layer of 50% Mg and 50% Sc", "family": "dipole layers between amorphous silica and largely crystalline hafnia", "design": {"dopant": "Sc", "codopant": "Mg", "share": 50}, "added_cations_1e14_per_cm2": {"Mg": 3.63, "Sc": 3.63}, "method": "Learned potentials made this structure. NEP89 quenched the two films, and PET-MAD relaxed them, and then, with every mass set to 25 u, melted the middle of the stack at 5000 K, held it at 3200 K for 4.5 ps, cooled it to 1400 K in 9 ps and then to 100 K, and relaxed it. r²SCAN at 500 eV (PAW, Γ point, dipole correction) then relaxed it for up to 12 steps, towards 0.12 eV/Å. Atoms tagged 0 stayed where the potentials put them, and those tagged 2 moved as one body. The undoped stacks' and crystalline oxides' values were calculated beforehand in the DFT code, with the same PAW files. A threshold shift is the vacuum step of a blank, which is the same stack with a layer of HfO₂, less this stack's.", "check_against_measurements": "This method missed its check: for six elements, differences between mean shifts were 0.32 V off, where 0.25 was allowed and predicting no change gives 0.44. That supports a large change's direction, and not its size. The other quantities are unchecked. Measured with Sc alone, in other stacks: −0.05 V for a whole film of its oxide, with fixed charge taken out (Adachi et al., ECS Transactions 11(4), 157, 2007).", "limits": "There is no silicon channel, gate metal or fixed charge, and the layer was put at the interface by hand. The potentials have no explicit long-range electrostatics. PET-MAD's energies favour large dipoles more than r²SCAN's do, so it probably exaggerates differences between layers. The slab's free faces can set its gap. The melt's height is fixed by an assumed volume for each oxide, which the added thickness mostly repeats.", "note": "This is one small glass. Its step scatters from glass to glass by 0.6 to 1.2 V, depending on the layer, so only the mean of many is a prediction. A state's shares are as the DFT code divides it among the atoms, and another division would give other shares.", "zero_of_the_shifts": "The blank only adds HfO₂ to HfO₂, which should shift nothing, yet its vacuum step lies 0.26 ± 0.05 V from that of the stack with no layer, for an unknown cause. So the zero of these shifts is unsure by about that much, and those from the blank were mostly more negative than the measured ones.", "threshold_shift_of_all_cells_V": {"mean": -0.277, "standard_error": 0.072, "cells": 128, "mean_from_the_stack_with_no_layer": -0.012}, "r2SCAN": {"vacuum_step_hafnia_less_silica_eV": -0.46, "slab_gap_eV": 4.35, "highest_filled_state_shares": {"O": 0.95, "Si": 0.0, "Hf": 0.05, "Sc": 0.0, "Mg": 0.0}, "lowest_empty_state_shares": {"O": 0.44, "Si": 0.03, "Hf": 0.14, "Sc": 0.38, "Mg": 0.02}, "threshold_shift_V": 0.006, "largest_force_left_eV_per_angstrom": 0.073, "dopants": {"Mg": {"effective_coordination_number": 4.47, "oxygen_bond_angstrom": 2.079, "share_of_its_oxygens_on_Si": 0.63, "share_of_its_oxygens_on_Hf": 0.47}, "Sc": {"effective_coordination_number": 4.51, "oxygen_bond_angstrom": 2.046, "share_of_its_oxygens_on_Si": 0.53, "share_of_its_oxygens_on_Hf": 0.59}}, "Si_O_Si_bridges": 39, "oxygens_on_one_Si": 18, "O_O_bonds": 0}, "structure_from_the_learned_potentials": {"cell_angstrom": [10.5, 10.5, 29.0], "elements": "O O Si Si Si O O O Si O O Si O O Si O Si O Si Si O O O O O Si O Si O O O O Si O Si Si O O Si O O O O Si O O O O O O Si O O Si O O O O O O Si O Si O Si Si O O O Si Si O O O O O O O Hf O O Hf O Hf O Hf Hf O Hf O Hf Hf O O Hf O O O Hf O O O O O O Hf O O Hf O O Hf O O Hf O Hf O Hf O Hf Hf Hf O Hf O Hf O O O Hf O O O O O O O O O Hf O O Hf O O Sc Sc Mg O Mg O O Mg O O O O Mg Sc Sc O", "tags": "111000111001100110111010000111100000001000100111101011110011111010111000221111211121221112211211222122211221112111112111122122111212121122111112111111111111111111", "positions_angstrom": [[6.802, 10.0, 10.771], [10.003, 3.104, 12.086], [1.185, 6.338, 11.224], [5.177, 0.056, 7.047], [10.236, 8.836, 7.433], [8.065, 0.122, 8.746], [3.897, 4.818, 13.558], [4.197, 9.406, 10.797], [8.251, 10.402, 14.827], [1.141, 4.42, 7.826], [4.697, 5.555, 5.866], [4.408, 3.39, 14.098], [9.447, 9.421, 15.171], [2.021, 5.082, 5.462], [1.091, 3.98, 6.26], [2.143, 7.559, 11.652], [7.372, 9.278, 12.095], [6.965, 6.523, 7.01], [9.339, 10.45, 9.71], [4.81, 5.009, 9.671], [1.128, 6.307, 9.602], [5.476, 10.496, 8.61], [8.279, 6.816, 9.448], [4.266, 1.364, 6.648], [8.49, 2.088, 7.017], [3.159, 6.142, 5.992], [2.283, 10.496, 5.676], [5.356, 10.326, 10.174], [1.4, 4.869, 11.848], [1.668, 2.677, 10.402], [4.962, 6.44, 10.394], [9.384, 10.019, 6.637], [2.674, 8.983, 6.19], [4.204, 9.258, 6.767], [2.622, 1.268, 6.66], [8.585, 3.684, 6.673], [8.774, 4.814, 7.854], [2.877, 6.382, 7.579], [1.417, 1.218, 9.689], [6.706, 0.15, 6.441], [2.934, 7.616, 5.308], [1.292, 8.655, 7.022], [10.304, 1.23, 9.448], [8.154, 0.487, 7.168], [1.854, 2.555, 6.082], [9.309, 9.914, 11.209], [3.218, 4.711, 9.485], [5.904, 8.725, 12.73], [5.367, 3.882, 10.684], [9.471, 7.399, 7.24], [5.527, 2.565, 11.551], [7.084, 4.106, 6.082], [8.18, 5.215, 11.523], [1.075, 3.268, 11.785], [4.907, 1.289, 10.754], [7.928, 7.786, 11.893], [10.009, 3.853, 5.827], [5.543, 4.683, 8.23], [1.334, 1.043, 15.309], [10.197, 6.976, 11.472], [8.621, 6.67, 11.019], [7.008, 2.51, 12.142], [1.71, 2.456, 14.633], [2.164, 1.002, 8.22], [3.316, 5.996, 14.557], [2.068, 5.464, 8.643], [1.788, 2.42, 12.993], [1.798, 0.13, 10.844], [4.46, 2.423, 12.785], [8.352, 6.4, 7.872], [6.032, 5.204, 6.756], [10.206, 9.215, 9.013], [9.307, 3.327, 22.047], [1.801, 10.188, 21.428], [2.149, 1.886, 19.83], [7.396, 6.876, 18.082], [9.392, 1.582, 19.965], [2.026, 6.704, 17.905], [3.244, 8.588, 21.877], [10.422, 8.295, 18.904], [7.621, 4.351, 20.063], [7.758, 6.028, 16.357], [9.886, 8.672, 23.692], [5.707, 3.75, 20.679], [1.832, 1.593, 23.353], [3.013, 1.551, 21.69], [5.419, 8.638, 14.683], [4.978, 5.679, 20.848], [8.356, 3.808, 12.818], [4.061, 3.37, 21.843], [8.618, 1.409, 21.843], [9.569, 10.028, 19.434], [8.707, 4.882, 14.48], [6.742, 4.744, 22.588], [5.827, 10.481, 20.824], [2.41, 3.494, 17.804], [9.698, 7.022, 21.806], [7.144, 7.734, 23.618], [5.869, 6.608, 22.667], [1.895, 8.857, 16.404], [9.812, 10.163, 21.552], [1.436, 3.544, 21.554], [1.913, 8.639, 23.507], [6.865, 1.98, 20.986], [6.642, 7.165, 15.258], [0.558, 6.914, 23.267], [1.655, 6.803, 21.568], [4.653, 1.494, 20.056], [6.233, 7.536, 19.516], [2.455, 5.095, 19.811], [1.824, 5.019, 23.576], [3.687, 1.95, 18.358], [10.15, 3.056, 17.956], [7.357, 1.465, 17.973], [6.791, 2.313, 16.171], [2.743, 8.258, 19.933], [8.651, 5.231, 21.808], [7.801, 9.23, 19.938], [1.07, 3.528, 19.403], [5.029, 1.523, 16.799], [0.994, 6.776, 19.641], [2.955, 5.164, 21.868], [0.444, 3.376, 23.248], [4.642, 6.954, 18.379], [8.314, 8.531, 22.213], [9.828, 1.411, 23.535], [3.26, 8.53, 18.001], [10.294, 5.145, 19.896], [4.556, 9.071, 16.452], [7.311, 10.324, 22.211], [3.598, 5.263, 17.984], [9.848, 5.202, 23.588], [3.043, 0.127, 17.879], [5.328, 8.379, 21.43], [7.376, 6.89, 21.163], [5.406, 9.42, 19.045], [3.874, 6.755, 22.928], [4.239, 0.012, 22.115], [7.865, 10.27, 13.267], [6.812, 10.156, 15.602], [8.349, 2.976, 18.802], [3.836, 5.575, 16.033], [4.897, 3.81, 18.769], [0.62, 10.261, 23.141], [4.028, 7.314, 13.916], [1.715, 6.094, 14.471], [10.464, 8.664, 16.695], [0.088, 5.334, 15.162], [3.408, 0.429, 12.168], [0.579, 3.413, 15.232], [5.918, 10.298, 17.378], [3.262, 2.748, 15.065], [9.966, 0.011, 17.575], [10.261, 1.653, 16.453], [7.552, 3.977, 17.028], [9.672, 6.654, 16.363], [8.512, 1.516, 15.233], [5.884, 3.404, 14.734], [0.634, 9.014, 11.143], [4.286, 7.672, 11.766], [2.994, 10.415, 15.723], [3.858, 10.146, 13.969]]}, "structure_after_r2SCAN": {"cell_angstrom": [10.5, 10.5, 29.0], "elements": "O O Si Si Si O O O Si O O Si O O Si O Si O Si Si O O O O O Si O Si O O O O Si O Si Si O O Si O O O O Si O O O O O O Si O O Si O O O O O O Si O Si O Si Si O O O Si Si O O O O O O O Hf O O Hf O Hf O Hf Hf O Hf O Hf Hf O O Hf O O O Hf O O O O O O Hf O O Hf O O Hf O O Hf O Hf O Hf O Hf Hf Hf O Hf O Hf O O O Hf O O O O O O O O O Hf O O Hf O O Sc Sc Mg O Mg O O Mg O O O O Mg Sc Sc O", "tags": "111000111001100110111010000111100000001000100111101011110011111010111000221111211121221112211211222122211221112111112111122122111212121122111112111111111111111111", "positions_angstrom": [[6.706, 9.926, 10.791], [9.784, 3.166, 11.939], [1.035, 6.346, 11.178], [5.177, 0.056, 7.047], [10.236, 8.836, 7.433], [8.065, 0.122, 8.746], [3.447, 4.794, 13.564], [4.106, 9.358, 10.736], [7.87, 10.437, 14.85], [1.141, 4.42, 7.826], [4.697, 5.555, 5.866], [4.01, 3.383, 14.093], [8.974, 9.392, 15.287], [2.021, 5.082, 5.462], [1.091, 3.98, 6.26], [2.005, 7.557, 11.614], [7.08, 9.224, 12.184], [6.965, 6.523, 7.01], [9.357, 10.482, 9.7], [4.791, 4.984, 9.667], [1.089, 6.312, 9.559], [5.476, 10.496, 8.61], [8.183, 6.85, 9.429], [4.266, 1.364, 6.648], [8.49, 2.088, 7.017], [3.159, 6.142, 5.992], [2.283, 10.496, 5.676], [5.28, 10.295, 10.168], [1.229, 4.88, 11.798], [1.567, 2.721, 10.373], [4.921, 6.404, 10.418], [9.384, 10.019, 6.637], [2.674, 8.983, 6.19], [4.204, 9.258, 6.767], [2.622, 1.268, 6.66], [8.585, 3.684, 6.673], [8.774, 4.814, 7.854], [2.877, 6.382, 7.579], [1.38, 1.259, 9.653], [6.706, 0.15, 6.441], [2.934, 7.616, 5.308], [1.292, 8.655, 7.022], [10.292, 1.26, 9.322], [8.154, 0.487, 7.168], [1.854, 2.555, 6.082], [9.406, 10.048, 11.21], [3.2, 4.694, 9.479], [5.656, 8.66, 12.776], [5.32, 3.824, 10.657], [9.471, 7.399, 7.24], [5.366, 2.563, 11.614], [7.084, 4.106, 6.082], [7.97, 5.286, 11.524], [0.872, 3.289, 11.717], [4.852, 1.239, 10.821], [7.834, 7.849, 11.921], [10.009, 3.853, 5.827], [5.543, 4.683, 8.23], [0.904, 1.037, 15.257], [10.058, 6.983, 11.404], [8.475, 6.72, 11.012], [6.784, 2.554, 12.346], [1.321, 2.439, 14.584], [2.164, 1.002, 8.22], [2.898, 6.018, 14.522], [2.068, 5.464, 8.643], [1.476, 2.414, 12.957], [1.775, 0.177, 10.799], [4.173, 2.465, 12.74], [8.352, 6.4, 7.872], [6.032, 5.204, 6.756], [10.206, 9.215, 9.013], [8.83, 3.375, 22.051], [1.324, 10.235, 21.432], [1.697, 1.938, 19.825], [6.917, 6.874, 18.121], [8.944, 1.652, 19.975], [1.537, 6.749, 17.899], [2.767, 8.636, 21.881], [9.94, 8.349, 18.942], [7.152, 4.384, 20.061], [7.366, 6.048, 16.416], [9.409, 8.719, 23.696], [5.243, 3.796, 20.687], [1.355, 1.64, 23.357], [2.536, 1.599, 21.694], [5.019, 8.645, 14.726], [4.53, 5.75, 20.834], [8.193, 3.868, 12.797], [3.584, 3.417, 21.847], [8.142, 1.456, 21.846], [9.082, 10.097, 19.435], [8.421, 4.917, 14.471], [6.266, 4.791, 22.591], [5.356, 10.52, 20.828], [1.945, 3.534, 17.79], [9.221, 7.069, 21.81], [6.668, 7.782, 23.622], [5.392, 6.655, 22.67], [1.494, 8.905, 16.402], [9.335, 10.21, 21.556], [0.96, 3.591, 21.557], [1.436, 8.687, 23.511], [6.391, 2.022, 20.983], [6.256, 7.195, 15.323], [0.081, 6.962, 23.271], [1.178, 6.851, 21.572], [4.187, 1.53, 20.056], [5.723, 7.548, 19.538], [1.982, 5.145, 19.81], [1.347, 5.066, 23.58], [3.246, 2.008, 18.361], [9.706, 3.11, 17.937], [6.949, 1.477, 17.97], [6.379, 2.306, 16.157], [2.274, 8.303, 19.934], [8.175, 5.279, 21.812], [7.3, 9.31, 19.918], [0.61, 3.566, 19.406], [4.619, 1.556, 16.831], [0.515, 6.816, 19.647], [2.478, 5.212, 21.872], [-0.033, 3.424, 23.251], [4.16, 6.989, 18.369], [7.837, 8.578, 22.217], [9.351, 1.458, 23.539], [2.821, 8.596, 18.017], [9.824, 5.181, 19.902], [4.15, 9.104, 16.463], [6.834, 10.372, 22.215], [3.107, 5.31, 17.976], [9.371, 5.249, 23.592], [2.599, 0.192, 17.843], [4.852, 8.427, 21.434], [6.902, 6.946, 21.171], [4.908, 9.446, 19.041], [3.397, 6.802, 22.932], [3.763, 0.06, 22.119], [7.621, 10.282, 13.258], [6.378, 10.25, 15.546], [7.901, 3.027, 18.788], [3.348, 5.607, 16.02], [4.422, 3.872, 18.783], [0.143, 10.308, 23.145], [3.705, 7.291, 13.894], [1.302, 6.187, 14.406], [10.065, 8.685, 16.765], [-0.25, 5.387, 15.24], [3.274, 0.446, 12.153], [0.233, 3.453, 15.161], [5.511, 10.334, 17.396], [2.884, 2.662, 15.034], [9.591, 0.066, 17.604], [9.876, 1.688, 16.458], [7.13, 3.99, 17.016], [9.27, 6.668, 16.441], [8.151, 1.535, 15.255], [5.441, 3.446, 14.801], [0.61, 9.059, 11.109], [4.109, 7.631, 11.729], [2.598, 10.457, 15.711], [3.554, 10.146, 13.964]]}, "run_times": ["melt and quench of 2 cells with the learned potential PET-MAD, 64 runs (162 atoms): 2,001 to 4,975 s each on 4 vCPUs (AMD EPYC, Intel Xeon).", "r²SCAN relaxation, 128 runs (162 atoms): 108 to 693 s each on 16 vCPUs (AMD EPYC, Intel Xeon).", "HSE06 single point, 4 runs (162 atoms): 415 to 692 s each on 16 vCPUs (AMD EPYC)."]}